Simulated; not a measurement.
{"formula": "Mg2TiGeN4", "space_group": "Pmn2_1", "property": "electric field gradients and quadrupole couplings", "method": {"name": "r²SCAN", "program": "dft", "known_error": "In our tests on 74 crystals, 83 quadrupole couplings of various elements lay typically 10% from the measured ones, and within 25% four times in five, though small ones can be far off."}, "notes": ["The gradients are for atoms at rest. Vzz is the tensor's principal value of largest size. A coupling is the size of eQVzz/h, for the isotope's tabulated quadrupole moment Q (Stone, IAEA, INDC(NDS)-0833, 2021). A site's number counts its element's sites in the structure's order.", "The remaining notes are on the crystal's structure and ground state.", "The gap in r²SCAN is typically 20 to 30% too narrow, by our tests."], "structure": {"cell": {"a": 6.505, "b": 5.762, "c": 5.15}, "sites": [["Mg", "4b", 0.2491, 0.1693, 0], ["Ti", "2a", 0, 0.3417, 0.4941], ["Ge", "2a", 0, 0.6644, 0.991], ["N", "2a", 0, 0.3636, 0.1252], ["N", "2a", 0, 0.6479, 0.6289], ["N", "4b", 0.2439, 0.8161, 0.0894]], "relaxed_in": "r²SCAN", "starting_structure": "a calculated one from the Alexandria database"}, "values": {"sites": {"Mg": {"Vzz_1e21_V_per_m2": -1.03, "asymmetry": 0.46, "isotope": "25Mg", "quadrupole_coupling_size_MHz": 4.96, "highest_NQR_line_MHz": 1.43}, "Ti": {"Vzz_1e21_V_per_m2": 3.73, "asymmetry": 0.78, "isotope": "49Ti", "quadrupole_coupling_size_MHz": 22.3, "highest_NQR_line_MHz": 4.47}, "Ge": {"Vzz_1e21_V_per_m2": 1.51, "asymmetry": 0.56, "isotope": "73Ge", "quadrupole_coupling_size_MHz": 7.14, "highest_NQR_line_MHz": 1.16}, "N1": {"Vzz_1e21_V_per_m2": 4.07, "asymmetry": 0.31, "Vzz_axis": "towards a neighbouring Ge", "isotope": "14N", "quadrupole_coupling_size_MHz": 2.01, "highest_NQR_line_MHz": 1.66}, "N2": {"Vzz_1e21_V_per_m2": 3.86, "asymmetry": 0.19, "Vzz_axis": "along c (towards a neighbouring Ge)", "isotope": "14N", "quadrupole_coupling_size_MHz": 1.91, "highest_NQR_line_MHz": 1.53}, "N3": {"Vzz_1e21_V_per_m2": 4.3, "asymmetry": 0.09, "Vzz_axis": "towards a neighbouring Ge", "isotope": "14N", "quadrupole_coupling_size_MHz": 2.13, "highest_NQR_line_MHz": 1.64}}}, "ground_state": {"method": "r²SCAN", "program": "dft", "energy_above_hull_meV_per_atom": 80, "magnetic_order": "none"}, "notes_on_the_results": {"notes": ["By Löwdin's projections, N1's p orbital along the axis of Vzz holds 1.41 electrons, and the two across it 1.59 each on average; N2's p orbital along the axis of Vzz holds 1.40 electrons, and the two across it 1.60 each on average; N3's p orbital along the axis of Vzz holds 1.39 electrons, and the two across it 1.61 each on average. These counts move charge from anions to cations, so they compare only between sites with like neighbours, and to about 0.03 electron. In our tests such counts followed large changes of a gradient, but not always those of about 10%."]}, "run_times": {"this_property": ["r²SCAN single point with electric field gradients (16 atoms, 200 k-points): 18 s on 4 vCPUs (AMD EPYC).", "r²SCAN single point (16 atoms, 200 k-points): 25 s on 4 vCPUs (AMD EPYC).", "Together these used 2.9 vCPU-minutes."]}}